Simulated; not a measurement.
{"formula": "(C6H10N2)(ClO4)2", "space_group": "P-1", "property": "band gap", "method": {"name": "HSE06, without phonons or spin–orbit coupling, but for the values that name the coupling", "program": "dft", "known_error": "In our tests on crystals of molecules or rare-gas atoms, HSE06's gap was 2 to 4.6 eV narrower than our G₀W₀'s and 3.8 narrower than one measured band gap, though 0.3 above one edge of absorption."}, "notes": ["Coordinates of k are in the reciprocal axes of the conventional cell."], "structure": {"cell": {"a": 5.017, "b": 7.108, "c": 8.581, "alpha": 104.02, "beta": 102.3, "gamma": 108.97}, "sites": [["C", "2i", 0.1113, 0.2081, 0.1091], ["C", "2i", 0.14, 0.8655, 0.0309], ["C", "2i", 0.2463, 0.0725, 0.1377], ["H", "2i", 0.1993, 0.3695, 0.1942], ["H", "2i", 0.2467, 0.7613, 0.0567], ["H", "2i", 0.3279, 0.7183, 0.7168], ["H", "2i", 0.4138, 0.9606, 0.6991], ["H", "2i", 0.4511, 0.2036, 0.3953], ["O", "2i", 0.1579, 0.8608, 0.4081], ["O", "2i", 0.1644, 0.4835, 0.7783], ["O", "2i", 0.2506, 0.3427, 0.5244], ["O", "2i", 0.3329, 0.2074, 0.7499], ["N", "2i", 0.5064, 0.153, 0.2881], ["Cl", "2i", 0.1466, 0.291, 0.6607]], "relaxed_in": "r²SCAN+rVV10", "starting_structure": "a measured one from the Crystallography Open Database"}, "values": {"band_gap_eV": 5.72, "gap_type": "direct", "valence_top_at": "zone-boundary point k = (0.5, 0, 0)", "conduction_bottom_at": "zone-boundary point k = (0.5, 0, 0)", "least_direct_gap_eV": 5.72, "band_gap_with_spin_orbit_eV": 5.72}, "ground_state": {"method": "r²SCAN+rVV10", "program": "dft", "energy_above_hull_meV_per_atom": 717, "band_gap_eV": 4.85, "magnetic_order": "none"}, "notes_on_the_results": {"notes": ["The valence bands are as high at the zone-boundary point k = (−0.5, 0.5, 0.5), to within 0.01 eV.", "Spin–orbit coupling doesn't change the gap in r²SCAN on this structure, and so is taken not to change HSE06's."]}, "run_times": {"this_property": ["HSE06 single point with band energies (28 atoms, 24 k-points, bands at 5 k-points): 19 s on 16 vCPUs (AMD EPYC).", "r²SCAN single point, 2 runs (28 atoms): 6 s (48 k-points) and 12 s (160 k-points) on 16 vCPUs (AMD EPYC).", "r²SCAN single point with band energies, 3 runs (28 atoms, 48 k-points): from 7 s (bands at 15 k-points) to 12 s (bands at 155 k-points) on 16 vCPUs (AMD EPYC), summing to 27 s.", "r²SCAN+SOC single point with band energies (28 atoms, 48 k-points, with a search for the band edges over many further k-points): 35 s on 16 vCPUs (AMD EPYC).", "Together these used 26 vCPU-minutes.", "Of these, the runs added for a study of the band edges with spin–orbit coupling (methods run: r²SCAN, r²SCAN+SOC) used 21 vCPU-minutes.", "A calculation may also rest on runs that weren't added for it."]}}